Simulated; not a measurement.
{"series": "Ions by the loss of NtBu from Mo(NtBu)Meₙ, in the gas", "what_changes": "the number of Me ligands, n", "about": "These values are gathered from the members' own records, and the series may have further members that aren't given here. A pair of members is compared in the methods that have both. The methods disagree on it if two put it in opposite orders, each by more than any stated margin, and it's otherwise too close to tell if one is within that margin. Signs are counted likewise. A percentage is null where the mean size is within the margin. Agreement between methods doesn't show that they're right.", "quantities": [{"quantity": "the threshold at 0 K of dissociative attachment, with the electron on what is lost, in eV", "methods_and_checks": ["A threshold is the least energy that an electron has to bring for the parts at rest, with no barrier or resonance calculated, and a negative one means that the step gives out energy. Single points in PySCF, in a triple-zeta basis with diffuse functions (quadruple zeta for CCSD(T)), on ωB97X-D3(BJ) structures, with a shared spin–orbit shift and, unless the value is vertical, zero-point energy. A member may never have been made. Each ion has the lowest form that any start reached. Other isomers weren't searched for, and may lie lower. Thresholds of attachment aren't checked against measurements."], "members": [{"member": "e⁻ + Mo(NtBu) → Mo + NtBu⁻", "note": "The methods disagree on the spin of Mo(NtBu): the quintet is lower in PBE0-D3(BJ) and r²SCAN-D4, by up to 0.35 eV. The relaxed Mo(NtBu) is taken as the triplet in every method. ωB97M-V is 0.37 eV from CCSD(T) for this value, so the main value is unsure. Its own record has more doubts.", "ωB97M-V": 3.05, "PBE0-D3(BJ)": 2.77, "r²SCAN-D4": 2.58, "B2GP-PLYP-D3(BJ)": 3.49, "CCSD(T)": 3.43}, {"member": "e⁻ + Mo(NtBu)Me → MoMe + NtBu⁻", "ωB97M-V": 3.84, "PBE0-D3(BJ)": 3.81, "r²SCAN-D4": 3.76, "B2GP-PLYP-D3(BJ)": 4.21, "CCSD(T)": 4.15}, {"member": "e⁻ + Mo(NtBu)Me2 → MoMe2 + NtBu⁻", "ωB97M-V": 4.14, "PBE0-D3(BJ)": 4.12, "r²SCAN-D4": 4.05, "B2GP-PLYP-D3(BJ)": 4.56}], "agreement": {"margin": 0.05, "all methods": {"on_each_member's_sign": {"agree": 3, "disagree": 0}, "on_each_pair's_order": {"agree": 3, "disagree": 0}}, "PBE0-D3(BJ) against ωB97M-V": {"on_each_member's_sign": {"agree": 3, "disagree": 0}, "on_each_pair's_order": {"agree": 3, "disagree": 0}, "mean_difference": -0.11, "mean_absolute_difference_as_percent_of_the_mean_size": 3.0, "mean_absolute_difference_in_changes_between_members_as_percent_of_their_mean_size": 23.9}, "r²SCAN-D4 against ωB97M-V": {"on_each_member's_sign": {"agree": 3, "disagree": 0}, "on_each_pair's_order": {"agree": 3, "disagree": 0}, "mean_difference": -0.213, "mean_absolute_difference_as_percent_of_the_mean_size": 5.8, "mean_absolute_difference_in_changes_between_members_as_percent_of_their_mean_size": 35.8}, "B2GP-PLYP-D3(BJ) against ωB97M-V": {"on_each_member's_sign": {"agree": 3, "disagree": 0}, "on_each_pair's_order": {"agree": 3, "disagree": 0}, "mean_difference": 0.41, "mean_absolute_difference_as_percent_of_the_mean_size": 11.2, "mean_absolute_difference_in_changes_between_members_as_percent_of_their_mean_size": 6.4}, "CCSD(T) against ωB97M-V": {"on_each_member's_sign": {"agree": 2, "disagree": 0}, "on_each_pair's_order": {"agree": 1, "disagree": 0}, "mean_difference": 0.345, "mean_absolute_difference_as_percent_of_the_mean_size": 10.0, "mean_absolute_difference_in_changes_between_members_as_percent_of_their_mean_size": 8.9}}}, {"quantity": "the threshold at 0 K of dissociative ionisation, in eV", "methods_and_checks": ["A threshold is the least energy that an electron has to bring for the parts at rest, with no barrier or resonance calculated, and a negative one means that the step gives out energy. Single points in PySCF, in a triple-zeta basis with diffuse functions (quadruple zeta for CCSD(T)), on ωB97X-D3(BJ) structures, with a shared spin–orbit shift and, unless the value is vertical, zero-point energy. A member may never have been made. Each ion has the lowest form that any start reached. Other isomers weren't searched for, and may lie lower. The check that follows covers only the members that are marked as within it. On 16 measured thresholds of dissociative ionisation (of halomethanes, three hydrides and three carbonyls), ωB97M-V is off by a mean of 0.25 eV (2.1%), which passes the limit of 3% that was set beforehand, as do its trends."], "members": [{"member": "e⁻ + Mo(NtBu) → Mo⁺ + NtBu + 2 e⁻", "note": "The methods disagree on the spin of Mo(NtBu): the quintet is lower in PBE0-D3(BJ) and r²SCAN-D4, by up to 0.35 eV. The relaxed Mo(NtBu) is taken as the triplet in every method. ωB97M-V is 0.59 eV from CCSD(T) for this value, so the main value is unsure. Its own record has more doubts.", "ωB97M-V": 10.25, "PBE0-D3(BJ)": 10.16, "r²SCAN-D4": 10.34, "B2GP-PLYP-D3(BJ)": 10.7, "CCSD(T)": 10.84}, {"member": "e⁻ + Mo(NtBu)Me → MoMe⁺ + NtBu + 2 e⁻", "note": "ωB97M-V is 0.56 eV from CCSD(T) for this value, so the main value is unsure. CCSD(T) is unsure, since its triples move it by 0.69 eV for this value.", "ωB97M-V": 11.27, "PBE0-D3(BJ)": 11.36, "r²SCAN-D4": 11.6, "B2GP-PLYP-D3(BJ)": 11.7, "CCSD(T)": 11.83}, {"member": "e⁻ + Mo(NtBu)Me2 → MoMe2⁺ + NtBu + 2 e⁻", "ωB97M-V": 11.73, "PBE0-D3(BJ)": 11.72, "r²SCAN-D4": 11.87, "B2GP-PLYP-D3(BJ)": 12.18}], "agreement": {"margin": 0.05, "all methods": {"on_each_member's_sign": {"agree": 3, "disagree": 0}, "on_each_pair's_order": {"agree": 3, "disagree": 0}}, "PBE0-D3(BJ) against ωB97M-V": {"on_each_member's_sign": {"agree": 3, "disagree": 0}, "on_each_pair's_order": {"agree": 3, "disagree": 0}, "mean_difference": -0.00333, "mean_absolute_difference_as_percent_of_the_mean_size": 0.6, "mean_absolute_difference_in_changes_between_members_as_percent_of_their_mean_size": 12.2}, "r²SCAN-D4 against ωB97M-V": {"on_each_member's_sign": {"agree": 3, "disagree": 0}, "on_each_pair's_order": {"agree": 3, "disagree": 0}, "mean_difference": 0.187, "mean_absolute_difference_as_percent_of_the_mean_size": 1.7, "mean_absolute_difference_in_changes_between_members_as_percent_of_their_mean_size": 16.2}, "B2GP-PLYP-D3(BJ) against ωB97M-V": {"on_each_member's_sign": {"agree": 3, "disagree": 0}, "on_each_pair's_order": {"agree": 3, "disagree": 0}, "mean_difference": 0.443, "mean_absolute_difference_as_percent_of_the_mean_size": 4.0, "mean_absolute_difference_in_changes_between_members_as_percent_of_their_mean_size": 1.4}, "CCSD(T) against ωB97M-V": {"on_each_member's_sign": {"agree": 2, "disagree": 0}, "on_each_pair's_order": {"agree": 1, "disagree": 0}, "mean_difference": 0.575, "mean_absolute_difference_as_percent_of_the_mean_size": 5.3, "mean_absolute_difference_in_changes_between_members_as_percent_of_their_mean_size": 2.9}}}, {"quantity": "the threshold at 0 K of dissociative attachment, with the electron on what remains, in eV", "methods_and_checks": ["A threshold is the least energy that an electron has to bring for the parts at rest, with no barrier or resonance calculated, and a negative one means that the step gives out energy. Single points in PySCF, in a triple-zeta basis with diffuse functions (quadruple zeta for CCSD(T)), on ωB97X-D3(BJ) structures, with a shared spin–orbit shift and, unless the value is vertical, zero-point energy. A member may never have been made. Each ion has the lowest form that any start reached. Other isomers weren't searched for, and may lie lower. Thresholds of attachment aren't checked against measurements."], "members": [{"member": "e⁻ + Mo(NtBu) → Mo⁻ + NtBu", "note": "The methods disagree on the spin of Mo(NtBu): the quintet is lower in PBE0-D3(BJ) and r²SCAN-D4, by up to 0.35 eV. The relaxed Mo(NtBu) is taken as the triplet in every method. CCSD(T) is unsure, since its triples move it by 0.70 eV for this value. Its own record has more doubts.", "ωB97M-V": 2.72, "PBE0-D3(BJ)": 2.62, "r²SCAN-D4": 2.54, "B2GP-PLYP-D3(BJ)": 3.16, "CCSD(T)": 3.05}, {"member": "e⁻ + Mo(NtBu)Me → MoMe⁻ + NtBu", "note": "In the reference determinant of B2GP-PLYP-D3(BJ), MoMe⁻ is a mixture of spins (⟨S²⟩ is 6.60, against 6.00 for a pure quintet), which makes B2GP-PLYP-D3(BJ) less sure.", "ωB97M-V": 3.53, "PBE0-D3(BJ)": 3.66, "r²SCAN-D4": 3.69, "B2GP-PLYP-D3(BJ)": 4.0, "CCSD(T)": 3.84}, {"member": "e⁻ + Mo(NtBu)Me2 → MoMe2⁻ + NtBu", "note": "The methods disagree on the spin of MoMe2⁻: the quartet is lower in ωB97M-V, by up to 0.02 eV. The relaxed MoMe2⁻ is taken as the sextet in every method.", "ωB97M-V": 3.89, "PBE0-D3(BJ)": 3.85, "r²SCAN-D4": 3.98, "B2GP-PLYP-D3(BJ)": 4.32}], "agreement": {"margin": 0.05, "all methods": {"on_each_member's_sign": {"agree": 3, "disagree": 0}, "on_each_pair's_order": {"agree": 3, "disagree": 0}}, "PBE0-D3(BJ) against ωB97M-V": {"on_each_member's_sign": {"agree": 3, "disagree": 0}, "on_each_pair's_order": {"agree": 3, "disagree": 0}, "mean_difference": -0.00333, "mean_absolute_difference_as_percent_of_the_mean_size": 2.7, "mean_absolute_difference_in_changes_between_members_as_percent_of_their_mean_size": 19.7}, "r²SCAN-D4 against ωB97M-V": {"on_each_member's_sign": {"agree": 3, "disagree": 0}, "on_each_pair's_order": {"agree": 3, "disagree": 0}, "mean_difference": 0.0233, "mean_absolute_difference_as_percent_of_the_mean_size": 4.2, "mean_absolute_difference_in_changes_between_members_as_percent_of_their_mean_size": 29.1}, "B2GP-PLYP-D3(BJ) against ωB97M-V": {"on_each_member's_sign": {"agree": 3, "disagree": 0}, "on_each_pair's_order": {"agree": 3, "disagree": 0}, "mean_difference": 0.447, "mean_absolute_difference_as_percent_of_the_mean_size": 13.2, "mean_absolute_difference_in_changes_between_members_as_percent_of_their_mean_size": 3.4}, "CCSD(T) against ωB97M-V": {"on_each_member's_sign": {"agree": 2, "disagree": 0}, "on_each_pair's_order": {"agree": 1, "disagree": 0}, "mean_difference": 0.32, "mean_absolute_difference_as_percent_of_the_mean_size": 10.2, "mean_absolute_difference_in_changes_between_members_as_percent_of_their_mean_size": 2.5}}}]}